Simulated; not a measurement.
{"formula": "RbTl2UCl8", "space_group": "P2/m", "property": "Bader charges", "method": {"name": "r²SCAN+rVV10, with Bader's analysis of the density", "program": "our DFT code", "known_error": "In our tests on over 100 crystals, our DFT code's and VASP's mean charges of an element differed by 0.01 e in the median, and by about 0.3 e at most, in perchlorates, where our DFT code's match a calculation with all the electrons."}, "notes": ["Sites are numbered by element in the order of the structure's list, and are given only where an element's atoms differ by 0.05 e or more.", "A Bader charge is not an oxidation state: in a salt it's usually smaller, and in an alloy it also counts how the atoms share the space.", "Our own script averages the atoms' charges, and gives any maximum of the density on a bond between two like atoms of a non-metal or metalloid to those atoms.", "The values leave out spin–orbit coupling.", "The remaining notes are on the crystal's structure and ground state.", "A partly filled 5f shell has several states in r²SCAN, and a calculation can end in one that is up to 0.1 eV per atom above the lowest, with another gap and another ranking of the magnetic orders. In our tests against measurement, r²SCAN bound uranium's fluorides and chlorides too strongly, by 0.06 to 0.24 eV per atom, and most at its highest valences.", "The ground state's moments on uranium are the spins alone, without the orbital moments that spin–orbit coupling brings. The real moments on uranium, and their order, may be quite different, or they may vanish.", "r²SCAN puts the filled 5f levels of uranium too high and the empty ones too low, so the real gap may be much wider than r²SCAN's, as it was by 1.5 to 2 eV in our tests of three dioxides.", "r²SCAN+rVV10 can choose the wrong magnetic order, or give one to a crystal that really has none."], "caution": "The crystal's structure or ground state is in some doubt; see the notes after the results.", "values": {"mean_charges_e": {"Rb": 0.88, "Tl": 0.75, "U": 2.49, "Cl": -0.61}, "charges_of_unlike_sites_e": {"Cl1": -0.73, "Cl2": -0.55, "Cl3": -0.58}, "mean_basin_volumes_Å3": {"Rb": 29.4, "Tl": 32.9, "U": 17.4, "Cl": 32.8}}, "structure": {"cell": {"a": 5.796, "b": 9.689, "c": 7.308, "beta": 106.59}, "sites": [["Rb", "1a", 0, 0, 0], ["Tl", "2l", 0.5, 0.2242, 0.5], ["U", "1b", 0, 0.5, 0], ["Cl", "2m", 0.5729, 0, 0.2611], ["Cl", "2n", 0.4256, 0.5, 0.2091], ["Cl", "4o", 0.0693, 0.3085, 0.7819]], "relaxed_in": "r²SCAN+rVV10", "starting_structure": "a calculated one from the Alexandria database"}, "ground_state": {"method": "r²SCAN+rVV10", "program": "our DFT code", "energy_above_hull_meV_per_atom": 73, "magnetic_order": "ferromagnetic", "kind_of_order_is_decided_in_this_method": false}, "notes_on_the_results": {"notes": ["The basins leave out 5% of the cell, where the density is under 0.001 electrons per bohr³.", "The remaining notes are on the crystal's structure and ground state.", "The crystal's relaxation moved far from the starting structure.", "The crystal's strongest bonds, judged by their lengths, formed layers before its relaxation, and now form a three-dimensional network.", "The magnetic order is undecided, since the lowest states are too close to rank with confidence."]}, "run_times": {"this_property": ["Our DFT code, r²SCAN+rVV10 single point with Bader charges (12 atoms, 96 k-points, spin-polarised): 37 s on 16 vCPUs (Intel Xeon)."]}}